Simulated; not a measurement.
{"formula": "Bi3Te4", "space_group": "C2/m", "property": "plasma frequency and Fermi velocity", "method": {"name": "r²SCAN+rVV10", "program": "The DFT code and BoltzTraP2 26.3.1", "known_error": "In our tests on 28 metals, its plasma frequencies missed the measured ones by 13% in the median and were mostly too high, most of all in the magnets Fe and FeSn, at 1.7 and 2.6 times the measured."}, "notes": ["BoltzTraP2 interpolated the bands from 574 irreducible k-points. The sums over the Fermi surface are at 300 K, without spin–orbit coupling. The plasma frequency is Drude's, unscreened. All electrons are taken to have one mean free path λ, which isn't calculated. Correlations that make electrons heavier are left out."], "structure": {"cell": {"a": 16.607, "b": 4.321, "c": 7.822, "beta": 113.48}, "sites": [["Bi", "2a", 0, 0, 0], ["Bi", "4i", 0.2594, 0, 0.2781], ["Te", "4i", 0.1242, 0, 0.4586], ["Te", "4i", 0.371, 0, 0.0271]], "relaxed_in": "r²SCAN+rVV10", "starting_structure": "a calculated one from the Alexandria database"}, "values": {"plasma_frequency_eV": 2.74, "rms_fermi_velocity_1e5_m_per_s": 5.39, "resistivity_times_mean_free_path_1e-16_ohm_m2": 37.3, "lowest_plasma_frequency_eV": 1.32, "highest_plasma_frequency_eV": 3.51, "resistivity_times_mean_free_path_along_best_axis_1e-16_ohm_m2": 24.3, "resistivity_times_mean_free_path_along_worst_axis_1e-16_ohm_m2": 130}, "ground_state": {"method": "r²SCAN+rVV10", "program": "dft", "energy_above_hull_meV_per_atom": 107, "magnetic_order": "none"}, "notes_on_the_results": {"notes": ["The plasma frequency is 3.51 eV at 25° from [101], 2.92 along b and 1.32 at 17° from [10−1], with a root mean square of 2.74. On their own k-mesh, these sums have 0.36 states per eV and atom at the Fermi level.", "The resistivity times λ is 24.3 × 10⁻¹⁶ Ω m² at 24° from [101], 31.8 along b and 130 at 18° from [10−1], with a harmonic mean of 37.3.", "The remaining notes are on the crystal's structure and ground state.", "Another structure of this formula, one built by analogy with a form of Bi₃Se₄, in space group R-3m, lies 37 meV per atom below the crystal.", "Spin–orbit coupling takes the ground state's density of states at the Fermi level from 0.38 to 0.50 per eV per atom."]}, "run_times": {"this_property": ["r²SCAN+rVV10 single point with band energies, 5 runs (7 atoms, 200 k-points): from 11 s (bands at 85 k-points) to 23 s (bands at 574 k-points) on 16 vCPUs (AMD EPYC), summing to 79 s.", "BoltzTraP2, band interpolation and Boltzmann transport, 3 runs (7 atoms, 3 bands): from 3 s (262 irreducible k-points) to 5 s (574 irreducible k-points) on 4 vCPUs (AMD EPYC), summing to 12 s.", "Together these used 22 vCPU-minutes."]}}